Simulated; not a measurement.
{"formula": "CaNi2Sb2", "space_group": "I4/mmm", "property": "band gap", "method": {"name": "HSE06, without phonons or spin–orbit coupling, but for the values that name the coupling", "program": "dft", "known_error": "In our tests HSE06 closed several narrow gaps, of up to 0.3 eV, and an optical one of 0.75 eV. A zero can also be false where the real crystal has a lower symmetry."}, "caution": "The crystal's structure or ground state is in some doubt; see the notes after the results.", "structure": {"cell": {"a": 4.344, "c": 10.697}, "sites": [["Ca", "2a", 0, 0, 0], ["Ni", "4d", 0, 0.5, 0.25], ["Sb", "4e", 0, 0, 0.3638]], "relaxed_in": "r²SCAN", "starting_structure": "a calculated one from the Open Quantum Materials Database"}, "values": {"band_gap_eV": 0.0, "band_gap_with_spin_orbit_eV": 0.0}, "ground_state": {"method": "r²SCAN", "program": "dft", "energy_above_hull_meV_per_atom": 35, "band_gap_eV": 0.0, "band_gap_with_spin_orbit_eV": 0.0, "magnetic_order": "none"}, "notes_on_the_results": {"notes": ["When HSE06 is made self-consistent with spin–orbit coupling, there is still no gap.", "The remaining notes are on the crystal's structure and ground state.", "Another structure of this formula, one from Alexandria in space group P4/nmm, lies 22 meV per atom below the crystal."]}, "run_times": {"this_property": ["HSE06 single point with band energies (5 atoms, 147 k-points, bands at 7 k-points): 19 s on 16 vCPUs (Intel Xeon).", "r²SCAN+SOC single point with band energies (5 atoms, 256 k-points, with a search for the band edges over many further k-points): 15 s on 16 vCPUs (Intel Xeon).", "HSE06+SOC single point with band energies (5 atoms, 147 k-points, bands at 3 k-points): 2.5 min on 16 vCPUs (Intel Xeon).", "Together these used 49 vCPU-minutes."]}}